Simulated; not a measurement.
{"formula": "SrBi2Ta2O9", "space_group": "Cmc2_1", "property": "refractive index and optical absorption", "method": {"name": "r²SCAN+rVV10 by independent particles, moved to HSE06's gap, without excitons, local fields, phonons or spin–orbit coupling", "program": "dft", "known_error": "In our tests on 54 crystals with direct gaps over 1.2 eV, it missed the refractive index measured below the gap by 3% on average, while Abbe numbers were about a quarter too high, and absorption near the edge was often only half the measured."}, "notes": ["Local fields would lower the index and the absorption most for light polarised perpendicular to its layers. In our tests on four layered semiconductors, that index less the one within the layers was 0.2 to 0.6 too high, so a large birefringence may be half the real one, and a small one many times too small or of the wrong sign. If p, d or f levels of Bi form a band edge, spin–orbit coupling mixes them, which can brighten a weak or forbidden transition, though not one that parity forbids, and can shrink the spread between polarisations.", "The onsets share the error of HSE06's gap. In our tests on 25 oxides of early transition metals to which it gave 2 to 4 eV, HSE06 missed the measured gap, mostly an edge of absorption, by 0.4 eV on average, and was usually too wide.", "Coordinates of k are in the reciprocal axes of the conventional cell.", "The remaining notes are on the crystal's structure and ground state.", "A crystal with this formula and space group has been made, but this one began from another, predicted structure, and needn't have the same arrangement of atoms.", "Without spin–orbit coupling, a wide gap in r²SCAN+rVV10 of an oxide of Bi is typically within about 10% of the measured edge of absorption.", "With spin–orbit coupling a gap in r²SCAN+rVV10 is usually too narrow, so it needn't be nearer the real one than the gap without."], "caution": "Some of these results are doubtful; see the notes after them.", "structure": {"cell": {"a": 30.001, "b": 5.529, "c": 5.512}, "sites": [["Sr", "4a", 0, 0.2452, 0], ["Bi", "8b", 0.1978, 0.2712, 0.4362], ["Ta", "8b", 0.0691, 0.2536, 0.4998], ["O", "4a", 0, 0.2088, 0.4981], ["O", "8b", 0.0556, 0.499, 0.7497], ["O", "8b", 0.0685, 0.0012, 0.2477], ["O", "8b", 0.131, 0.3241, 0.4983], ["O", "8b", 0.2154, 0.39, 0.7851]], "relaxed_in": "r²SCAN+rVV10", "starting_structure": "a calculated one from the Alexandria database"}, "values": {"refractive_index_at_long_wavelengths": 2.07, "electronic_permittivity": 4.28, "refractive_index_at_589_nm": 2.13, "refractive_index_at_589_nm_by_polarisation": {"along a": 2.15, "along b": 2.11, "along c": 2.14}, "birefringence_at_long_wavelengths": 0.033, "birefringence_at_589_nm": 0.035, "abbe_number": 23, "onset_of_direct_absorption_at_1_per_μm_eV": 4.19, "onset_above_band_gap_eV": 0.61, "onset_of_direct_absorption_at_10_per_μm_eV": 4.51, "direct_absorption_at_589_nm_per_μm": 0, "efficiency_of_an_ideal_solar_cell_0.5_μm_thick_by_direct_absorption_percent": 0.3}, "measured": ["Measured: electronic permittivity 5.3.", "Measured on SrBi2Ta2O9 (Cmc21): refractive index 2.25 (film, at 1064 nm)."], "ground_state": {"method": "r²SCAN+rVV10", "program": "dft", "energy_above_hull_meV_per_atom": 120, "magnetic_order": "none"}, "notes_on_the_results": {"notes": ["Every transition is moved up by 0.92 eV, which makes the least direct gap 3.63 eV, as in HSE06. The band gap in HSE06 is 3.58 eV, and without phonons nothing is absorbed between the two.", "The transition across r²SCAN+rVV10's least direct gap, at a point near k = (0, 0.44, 0.36), is forbidden or nearly so: its Kane energy 2|p|²/m is under 0.01 eV. The first transition at that point whose mean Kane energy is 1 eV or more lies 2.32 eV higher.", "Direct absorption that is under 1 per μm, but can still matter in a thick piece, begins at the least direct gap of 3.63 eV.", "Some polarisation reaches 1 per μm at 3.66 eV, and at 4.21 eV all of them do, a spread of 0.55 eV. By axis, it is first reached at 3.66 eV along a, 4.21 eV along b and 4.03 eV along c. In between, the strongest absorption falls back to 1.0 per μm, at 4.03 eV.", "Up to 11 eV, the mean ε₂, smoothed, has peaks of 5.9 at 6.2 eV and 6.0 at 7.3 eV.", "Spin–orbit coupling, which is left out, narrows the least direct gap by 0.29 eV, and may move the onsets by as much.", "The remaining notes are on the crystal's structure and ground state.", "The crystal lies 120 meV per atom above another structure of this formula, a measured one (COD 1525918) in space group Cmc2_1 too but with its atoms arranged differently."]}, "run_times": {"this_property": ["HSE06 single point with band energies (28 atoms, 20 k-points, bands at 6 k-points): 92 s on 16 vCPUs (AMD EPYC).", "r²SCAN+rVV10 single point with independent-particle optics, 2 runs (28 atoms, 48 k-points): 44 s (1 k-point for the optics, 77 empty bands) and 9.1 min (123 empty bands) on 16 vCPUs (AMD EPYC).", "Together these used 3.0 vCPU-hours."]}}